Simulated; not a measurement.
{"material": "amorphous Y₂₉Hf₂₈Al₂₅La₁₈ oxide", "family": "amorphous high-κ oxides", "design": {"base": "Hf", "second": "La", "second_percent": 18, "third": "Al", "third_percent": 25, "fourth": "Y", "fourth_percent": 29, "nitrogen": 0}, "nominal_atomic_percent": {"Al": 9.47, "Hf": 10.61, "La": 6.82, "O": 62.12, "Y": 10.98}, "method": "One cell of this glass, which learned potentials quenched from the melt and DFT then relaxed. One cell's values scatter about the glass's. Springs kept the hot anions from pairing. So fast a quench leaves more disorder than a real glass has, and the composition may really crystallise or unmix. VASP then calculated the cells in r²SCAN+rVV10 at one k-point, without spin. A cell counts as relaxed if no force is over 0.15 eV/Å. A learned potential proposes how the ions follow a strain or a field, and directions in which it slides are pinned. That can leave one cell's modulus a fifth too high. The moduli are Voigt's averages, an upper bound. Neighbours are counted within 1.32 times the cation's usual distance to its three nearest anions, and their means are over the cations. The mean bond length averages each kind of bond's median. The formation energy is from the elements' crystals and molecules, whose runs had their own cutoff and k-meshes, with no correction. The electrons' responses are plain r²SCAN's. The spectrum is of independent electrons on a finer mesh, with the empty bands raised by HSE06's shift. Tauc's line is fitted where α is 30,000 to 200,000 per cm, and no gap is given where it ends well below the cells' lowest transitions. The index is at 633 nm, from ε∞ in a finite field, with that spectrum's dispersion.", "check_against_measurements": {"summary": "Against measurements on dense films and bulk glasses of oxides and oxynitrides, this method's mean error, and its root-mean-square error in a change, were: density 1% low and 5% (45 cases); Young's modulus 18% low and 21% (29 cases); index 1% high and 3% (34 cases); dielectric constant κ 3% low and 37% (76 cases); Tauc gap 13% low and 23% (31 cases, and 1 with no value). Over amorphous materials of all sorts, they were 1% high and 2% for 50 bond lengths, and 1% high and 13% for 53 coordination numbers. No formation energy or thermal conductivity was compared.", "properties": {"density": {"bar": "met", "least_change_taken_as_resolved": "12%"}, "Young's modulus": {"bar": "missed, with an error in a change of 21% (23% among films), against a bar of 11% and 64% for predicting no change", "least_change_taken_as_resolved": "26%"}, "refractive index": {"bar": "missed, with an error in a change of 4.1% among films, against a bar of 3.5% and 19% for predicting no change", "least_change_taken_as_resolved": "7%"}, "dielectric constant κ": {"bar": "missed, with an error in a change of 37% (45% among films), against a bar of 15% and 90% for predicting no change", "least_change_taken_as_resolved": "57%"}, "Tauc gap": {"bar": "missed, with an error in a change of 23%, against a bar of 9% and 39% for predicting no change", "least_change_taken_as_resolved": "26%"}, "mean bond length": {"bar": "missed, with an error in a change of 2.7% among films, against a bar of 2% and 22% for predicting no change", "least_change_taken_as_resolved": "4%"}, "mean coordination number": {"bar": "missed, with an error in a change of 13% (15% among films), against a bar of 10% and 69% for predicting no change", "least_change_taken_as_resolved": "17%"}}}, "atoms_in_the_cell": {"Al": 10, "Hf": 11, "La": 7, "O": 64, "Y": 11}, "density_g_per_cm3": 6.396, "youngs_modulus_gpa": 118.68, "mean_coordination": 6.026, "mean_bond_length_angstrom": 2.202, "formation_energy_ev_per_atom": -3.663, "static_dielectric_constant": 19.499, "refractive_index": 1.981, "tauc_gap_ev": 5.623, "bulk_modulus_gpa": 109.333, "shear_modulus_gpa": 44.986, "electronic_dielectric_constant": 3.824, "hse06_gap_between_levels_at_gamma_ev": 5.494, "failures": [], "structure_from_the_learned_potential": {"cubic_cell_side_angstrom": 11.062, "positions_angstrom": {"Al": [[8.655, 9.097, 8.759], [5.291, 2.993, 6.023], [4.639, 3.601, 2.855], [0.786, 7.449, 3.808], [5.994, 9.025, 4.035], [8.752, 1.202, 9.237], [4.754, 10.896, 1.747], [8.923, 10.629, 0.418], [2.83, 6.559, 7.916], [7.231, 2.686, 3.939]], "Hf": [[8.542, 6.012, 10.55], [1.072, 10.749, 1.521], [3.668, 9.089, 6.529], [6.456, 8.17, 0.674], [3.447, 1.044, 7.943], [10.314, 1.408, 4.151], [1.328, 3.305, 2.486], [8.565, 2.912, 1.256], [9.621, 5.177, 3.929], [6.328, 3.695, 9.222], [5.932, 7.412, 8.519]], "La": [[1.109, 3.161, 6.515], [0.486, 7.133, 0.612], [7.834, 0.062, 6.134], [10.995, 6.332, 8.02], [3.12, 0.838, 4.425], [5.92, 10.965, 9.855], [9.231, 8.904, 2.92]], "O": [[4.775, 8.271, 5.048], [2.264, 6.605, 9.58], [9.325, 1.95, 5.877], [4.734, 3.952, 10.431], [5.893, 7.88, 2.683], [6.355, 3.228, 2.49], [5.218, 10.474, 3.383], [2.07, 2.343, 8.799], [4.404, 10.969, 6.481], [7.64, 9.76, 1.26], [8.669, 4.695, 2.198], [3.425, 0.052, 9.795], [4.897, 9.511, 0.644], [10.51, 2.995, 1.138], [2.471, 9.73, 4.9], [4.479, 5.273, 2.365], [9.197, 7.301, 8.992], [2.037, 8.004, 7.22], [9.244, 7.46, 0.804], [6.153, 3.945, 7.19], [2.406, 7.022, 4.148], [1.227, 9.459, 10.959], [9.676, 10.03, 10.013], [7.845, 2.486, 8.488], [4.976, 7.249, 10.381], [1.974, 4.078, 0.644], [6.387, 1.82, 5.231], [0.06, 6.129, 2.894], [10.626, 4.071, 7.982], [4.58, 9.044, 8.433], [8.332, 6.812, 3.901], [7.923, 3.937, 10.692], [7.004, 5.689, 9.014], [10.5, 5.414, 10.354], [7.886, 4.149, 4.662], [4.983, 4.0, 4.588], [9.842, 10.602, 4.639], [6.899, 6.228, 0.77], [9.624, 5.638, 6.046], [5.212, 1.107, 0.7], [10.422, 1.557, 9.136], [7.238, 8.381, 7.367], [3.39, 2.482, 2.337], [10.114, 10.793, 1.684], [0.984, 1.33, 2.906], [0.91, 1.077, 5.464], [0.799, 8.804, 2.618], [2.193, 3.97, 4.182], [4.458, 6.629, 7.29], [10.751, 7.995, 5.021], [2.105, 5.273, 6.946], [9.776, 9.304, 7.276], [3.622, 2.451, 6.363], [1.332, 1.16, 0.174], [5.104, 1.872, 8.858], [8.514, 1.799, 3.091], [3.013, 10.646, 2.136], [2.827, 7.493, 1.125], [7.896, 10.897, 8.441], [8.246, 1.141, 10.975], [7.13, 8.691, 9.875], [10.763, 3.464, 3.969], [1.929, 10.689, 7.594], [7.561, 9.283, 4.688]], "Y": [[3.735, 5.633, 0.314], [3.45, 2.15, 10.951], [6.708, 5.649, 2.834], [3.426, 5.488, 5.139], [3.399, 8.516, 2.967], [3.278, 8.8, 10.303], [0.749, 11.02, 9.429], [0.315, 3.309, 10.132], [8.538, 3.764, 6.807], [8.7, 7.69, 5.954], [0.474, 9.895, 6.013]]}}, "structure_relaxed_by_dft": {"cubic_cell_side_angstrom": 11.057, "positions_angstrom": {"Al": [[8.657, 9.089, 8.762], [5.291, 2.995, 6.021], [4.644, 3.595, 2.839], [0.786, 7.444, 3.804], [5.982, 9.018, 4.05], [8.744, 1.186, 9.233], [4.749, 10.894, 1.742], [8.91, 10.637, 0.436], [2.848, 6.531, 7.92], [7.231, 2.683, 3.94]], "Hf": [[8.549, 6.021, 10.552], [1.067, 10.742, 1.509], [3.648, 9.117, 6.54], [6.436, 8.169, 0.681], [3.44, 1.062, 7.929], [10.312, 1.4, 4.123], [1.321, 3.299, 2.471], [8.532, 2.904, 1.257], [9.615, 5.167, 3.921], [6.33, 3.698, 9.221], [5.938, 7.401, 8.526]], "La": [[1.065, 3.152, 6.52], [0.502, 7.109, 0.61], [7.846, 0.073, 6.132], [11.008, 6.341, 8.008], [3.117, 0.857, 4.41], [5.897, 10.952, 9.837], [9.231, 8.893, 2.915]], "O": [[4.77, 8.276, 5.078], [2.274, 6.599, 9.584], [9.342, 1.968, 5.863], [4.735, 3.958, 10.429], [5.879, 7.874, 2.694], [6.363, 3.223, 2.482], [5.188, 10.452, 3.382], [2.04, 2.329, 8.768], [4.422, 10.981, 6.482], [7.634, 9.755, 1.273], [8.66, 4.687, 2.194], [3.414, 0.059, 9.778], [4.892, 9.52, 0.628], [10.49, 2.978, 1.148], [2.471, 9.734, 4.896], [4.47, 5.267, 2.365], [9.227, 7.314, 9.012], [2.05, 7.979, 7.235], [9.264, 7.454, 0.813], [6.147, 3.951, 7.189], [2.401, 7.014, 4.156], [1.213, 9.455, 10.939], [9.653, 10.062, 10.012], [7.828, 2.467, 8.48], [4.981, 7.246, 10.376], [1.961, 4.094, 0.64], [6.392, 1.821, 5.238], [0.063, 6.125, 2.891], [10.591, 4.086, 7.987], [4.597, 9.04, 8.433], [8.327, 6.81, 3.896], [7.91, 3.934, 10.686], [7.032, 5.684, 8.996], [10.494, 5.404, 10.364], [7.882, 4.152, 4.657], [4.983, 3.982, 4.574], [9.831, 10.598, 4.634], [6.902, 6.233, 0.776], [9.641, 5.634, 6.023], [5.217, 1.11, 0.698], [10.41, 1.561, 9.109], [7.266, 8.368, 7.388], [3.388, 2.485, 2.317], [10.107, 10.806, 1.695], [0.993, 1.318, 2.899], [0.916, 1.074, 5.447], [0.802, 8.807, 2.618], [2.186, 3.946, 4.182], [4.479, 6.584, 7.315], [10.746, 8.0, 5.012], [2.092, 5.262, 6.948], [9.794, 9.304, 7.288], [3.618, 2.462, 6.355], [1.328, 1.172, 0.165], [5.083, 1.885, 8.866], [8.508, 1.797, 3.091], [3.007, 10.648, 2.119], [2.844, 7.51, 1.126], [7.878, 10.879, 8.431], [8.23, 1.147, 10.972], [7.145, 8.662, 9.884], [10.763, 3.457, 3.947], [1.956, 10.656, 7.577], [7.549, 9.279, 4.697]], "Y": [[3.734, 5.634, 0.317], [3.457, 2.148, 10.935], [6.703, 5.648, 2.84], [3.416, 5.463, 5.135], [3.393, 8.52, 2.987], [3.265, 8.79, 10.289], [0.752, 11.026, 9.411], [0.297, 3.303, 10.134], [8.53, 3.775, 6.818], [8.7, 7.688, 5.946], [0.472, 9.899, 6.001]]}}, "run_times": ["melt and quench on the learned potential PET-MAD-S 1.6 (with VASP's single points, to correct its pressure), 6 runs (98 to 103 atoms): 4,267 to 8,634 s each on 4 vCPUs (AMD EPYC, Intel Xeon).", "r²SCAN+rVV10 relaxation in VASP, 6 runs (98 to 103 atoms): 429 to 905 s each on 16 vCPUs (AMD EPYC, Intel Xeon).", "r²SCAN response to a field in VASP, 4 runs (100 to 103 atoms): 1,970 to 4,551 s each on 16 vCPUs (AMD EPYC).", "r²SCAN+rVV10 force constants in VASP, 4 runs (100 to 103 atoms): 602 to 864 s each on 16 vCPUs (AMD EPYC, Intel Xeon).", "r²SCAN+rVV10 elastic constants in VASP, 6 runs (98 to 103 atoms): 1,071 to 2,420 s each on 16 vCPUs (AMD EPYC).", "HSE06 levels in VASP, 4 runs (100 to 103 atoms): 289 to 474 s each on 16 vCPUs (AMD EPYC, Intel Xeon).", "r²SCAN optical spectrum in VASP, 4 runs (100 to 103 atoms): 626 to 836 s each on 16 vCPUs (AMD EPYC, Intel Xeon).", "r²SCAN response to a field in VASP (again, by damped steps, as the Born charges had missed their sum rule) (100 atoms): 3,722 s on 16 vCPUs (AMD EPYC)."]}